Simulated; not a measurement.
{"material": "amorphous Sn₅₇In₄₃ oxide", "nominal_atomic_percent": {"In": 15.44, "O": 64.09, "Sn": 20.47}, "how_its_cells_were_made": "The learned potential PET-MAD-S 1.6 cooled 6 melts of about 103 atoms (starting temperature 3400 to 4000 K) at 75 to 250 K/ps, with its pressure corrected to DFT's, to 45% of their starting temperature, and then to 300 K in a few ps. VASP, in r²SCAN+rVV10 without spin, then relaxed each glass's atoms and volume at 0 K. Springs kept the hot anions from pairing. So fast a quench leaves more disorder than a real glass has, and the composition may really crystallise or unmix.", "cell": "Number 4 of 6. One cell's values scatter about the glass's.", "atoms_in_the_cell": {"In": 16, "O": 66, "Sn": 21}, "structure": {"method": "A learned potential's quench, last relaxed in r²SCAN+rVV10 by our DFT code.", "cubic_cell_side_angstrom": 11.078, "positions_angstrom": {"In": [[9.49, 0.16, 2.08], [2.37, 7.21, 4.15], [8.0, 5.13, 4.26], [1.26, 9.59, 1.79], [2.02, 3.27, 3.72], [2.11, 5.46, 1.33], [9.56, 7.54, 1.45], [0.96, 2.05, 0.51], [4.19, 5.44, 9.93], [10.26, 1.98, 5.12], [7.07, 2.0, 3.16], [10.13, 5.2, 10.17], [4.98, 8.7, 8.48], [9.6, 8.07, 8.16], [5.82, 2.67, 8.89], [7.62, 10.98, 6.3]], "O": [[3.81, 0.52, 5.16], [9.02, 1.51, 6.66], [5.71, 10.15, 6.96], [6.52, 9.62, 10.01], [2.57, 4.61, 8.25], [2.06, 11.01, 6.99], [7.25, 8.21, 1.22], [4.22, 6.18, 4.94], [9.03, 8.75, 10.16], [6.12, 3.9, 4.24], [6.48, 2.57, 1.25], [5.76, 7.46, 6.98], [7.39, 1.25, 8.83], [10.59, 7.89, 6.3], [7.34, 3.72, 7.6], [4.76, 1.73, 3.16], [3.25, 4.06, 0.1], [10.01, 0.89, 9.32], [4.75, 1.73, 10.44], [0.74, 8.31, 3.44], [8.49, 4.24, 2.32], [8.43, 6.11, 0.19], [9.47, 9.28, 2.62], [1.15, 1.63, 4.56], [8.59, 9.88, 7.78], [0.08, 6.83, 9.06], [0.54, 2.03, 7.3], [9.88, 4.03, 4.64], [7.77, 6.29, 5.92], [5.0, 8.99, 4.2], [2.38, 8.91, 5.54], [10.95, 5.68, 1.08], [9.54, 6.64, 3.45], [8.08, 9.13, 5.15], [6.69, 10.9, 2.83], [10.19, 4.21, 8.15], [8.76, 3.52, 10.34], [9.04, 1.5, 3.48], [6.59, 6.66, 3.59], [3.65, 4.02, 2.67], [6.09, 4.39, 10.0], [2.83, 7.92, 8.41], [4.65, 10.44, 1.19], [5.46, 7.14, 9.79], [8.08, 6.68, 8.71], [3.98, 10.49, 8.97], [1.32, 5.3, 3.43], [0.6, 3.68, 10.35], [5.68, 5.14, 1.32], [10.8, 10.48, 5.0], [4.7, 2.06, 7.23], [2.61, 10.41, 3.16], [8.15, 0.14, 0.46], [3.45, 6.8, 2.4], [2.58, 6.57, 10.73], [1.8, 6.29, 6.11], [0.49, 9.36, 8.51], [4.95, 5.01, 7.77], [0.51, 3.15, 2.22], [2.87, 1.48, 1.2], [3.26, 3.51, 5.46], [0.22, 0.25, 1.21], [1.83, 1.15, 9.74], [6.58, 1.31, 5.15], [2.36, 9.63, 11.03], [0.24, 8.27, 0.56]], "Sn": [[1.47, 8.05, 10.06], [6.42, 7.95, 5.13], [6.59, 10.06, 1.02], [8.36, 10.68, 9.59], [1.4, 8.03, 7.02], [8.89, 2.62, 8.39], [4.44, 2.83, 1.17], [10.02, 8.61, 4.45], [0.64, 0.31, 8.39], [4.94, 2.43, 5.16], [1.72, 10.79, 4.94], [6.82, 5.68, 7.54], [0.99, 3.54, 8.44], [4.08, 0.18, 7.14], [7.36, 4.3, 0.57], [7.3, 7.6, 10.39], [10.48, 4.76, 2.83], [3.42, 5.22, 6.52], [3.45, 0.21, 10.75], [4.64, 10.73, 3.33], [4.95, 5.61, 3.1]]}}, "density": {"method": "The volume that VASP's r²SCAN+rVV10 gave after the learned potential's quench.", "known_error": "It was 4% from the measured density (root mean square) in 45 oxide glasses and dense films.", "g_per_cm3": 6.58}, "thermal_conductivity": {"method": "Calculated by the harmonic theory of Allen and Feldman, in r²SCAN+rVV10 without spin, by our plane-wave PAW DFT code. That relaxed the cell's atoms again at its volume, to 0.003 eV/Å, and found its force constants by perturbation theory, at 500 eV and Γ. They were interpolated to 4×4×4 wavevectors, with the long-ranged forces of the Born charges. A mode's diffusivity sums its couplings to the others by the heat flux, and we gave that sum's delta function a Gaussian's standard deviation of 1 meV, which is four spacings of the lower half of the modes. The modes have Bose–Einstein statistics, and the structure is frozen at every temperature. Anharmonicity, the long free paths of sound waves, any electrons' heat and a film's interfaces are left out.", "known_error": "It usually reads low, and it failed its check on films. For about 55 bulk oxide glasses at room temperature, it gave a median 0.8 of the measured value, and 0.65 to 1.1 for eight in ten. About a quarter of those were measured as diffusivities, which we multiplied by our own heat capacities. For 19 oxide and nitride films the median was 0.8 too, but that range was 0.5 to 1.6, and it predicted the changes between one laboratory's films no better than assuming none. In–Zn and In–Ga–Zn oxides read 0.45 to 0.75, and no oxide of Hf or Zr could be checked. Other temperatures are nearly unchecked, and the cold values can be much lower still, as Si₃N₄'s was at 100 K.", "at_300_k_w_per_m_k": 0.768, "along_x_y_and_z_at_300_k_w_per_m_k": [0.787, 0.75, 0.766], "by_temperature_w_per_m_k": {"100 K": 0.428, "150 K": 0.563, "200 K": 0.656, "250 K": 0.722, "300 K": 0.768, "400 K": 0.824, "500 K": 0.855, "600 K": 0.873}}, "dielectric_response": {"method": "Perturbation theory in r²SCAN+rVV10 by our DFT code, on a shifted 2×2×2 mesh, with the ions' part from the harmonic modes at Γ. One soft mode can dominate that part in a cell.", "known_error": "These weren't themselves checked against measurements. In 356 oxide cells both constants were a median 2% above those of a method in VASP, whose static constant erred by about 25% against measured oxides. That one was 1.6 to 1.8 times too high for five of nine films with much La or Zr, and only 0.4 to 0.6 of the four highest measured constants, those of Nb₂O₅, SrTa₂O₆, LaLuO₃ and a bismuth borate.", "electronic_dielectric_constant": 4.28, "static_dielectric_constant": 14.9, "mean_born_charges_e": {"In": 3.33, "O": -2.08, "Sn": 4.0}}, "notes_on_the_results": {"remarks": ["1 of the 6 melts showed Bragg peaks at first, and ended amorphous only when cooled again, faster."]}, "run_times": ["r²SCAN+rVV10 relaxation, perturbation theory with a field and Allen–Feldman sums in our DFT code (103 atoms): 650 s on 16 vCPUs (AMD EPYC)."]}